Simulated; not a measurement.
{"film": "amorphous In–Ga–Zn oxide (In:Ga:Zn = 2:3:1)", "defect": "one added H", "series": "Added H atoms in amorphous In–Ga–Zn oxide (In:Ga:Zn = 2:3:1), from site to site", "method": "Plane-wave PAW DFT in our DFT code, at the one k-point (¼, ¼, ¼) and at the film's own fixed lattice. r²SCAN found the structures, with the middle of a smooth cutoff at 330 eV in the searches and then at 540 eV. HSE06, DD-PBE0 and HISS are single points at those structures, at 510 eV. DD-PBE0 has 1/ε∞ = 0.282 of exact exchange, by the film's calculated ε∞, and HISS is a double range-separated hybrid. An even number of electrons was relaxed without spin, and then tested for a lower magnetic state in r²SCAN, but in the hybrids only at saddles with a narrow gap. \"HSE06, relaxed\" is no single point, but has each structure converged again in HSE06. At each charge DFT relaxed starting structures about the site, and for a full shell that stayed there a learned potential proposed more. The lowest form at the site was taken, which needn't be the lowest in the cell. Where hops were searched, it then settled, step by step, into any lower minimum that it reaches with its electrons kept, either over less than 0.2 eV or, if that minimum is no hop away, by a way no higher than its lowest hop. Values are for the settled form unless they say otherwise. H was searched throughout one sphere, of radius 3.5 Å about an O, so its forms lie at different places. At +1 it's a hydroxyl. At −1 it was searched as H⁻ on metal, and separately as a hydroxyl beside two electrons that metals trap within 4.2 Å of the H, and a level takes the lower of those in each method unless it says otherwise. That second search mostly began by drawing two metals together as the O between them made way. It had no learned potential, hops or settling, so how fast its form arises is unknown, and charge 0 wasn't started from it. A hop moves an O or H by over 1.5 Å to another site, or changes what an H is bonded to. It keeps any trapped electrons at every minimum and saddle on its way, and in r²SCAN has a barrier back of at least 0.15 eV. Its barrier is r²SCAN's highest saddle over the start, with no zero-point energy or correction for images. Where it has several, those within 0.1 eV of that one were tested too, and some lower ones, as where its prefactor is large. Its rate adds the waiting time over any of them that lengthens the wait by a quarter or more in some method. An untested one may still be the slowest. A rate is along that one way, and counts no time in any minimum but the start. A hop's end may fall further. A single hop may be undone, so these aren't the activation energies of diffusion. Climbing-image nudged elastic bands (NEBs) ran towards the likeliest neighbouring minima. A saddle was sought at each hump, and any that converged was relaxed down both sides, until saddles, or NEBs with no hump, joined the two ends, or a few rounds had run. The lowest hops found are given, with each sort of end in turn. Rates are from harmonic transition-state theory with quantum modes and no thermal expansion, times Skodje and Truhlar's tunnelling factor for a parabolic barrier. A prefactor is one saddle's rate divided by exp(−barrier/kT), so it includes the zero-point energy, which the barrier leaves out. Every method's rate has r²SCAN's prefactor, in which any other mode within 15 cm⁻¹ of zero counts as 15. The modes are the whole cell's, at the lower cutoff. Structures and charges are r²SCAN's. In, Ga and Zn count as bonded to O within 2.65, 2.35 and 2.5 Å, and to H within 2.45, 2.2 and 2.25. A bond to O is broken or made if it passes that by 0.15 Å on both sides. Coordinates are in Å from the O, the vacant site, the H or the middle of two H.", "film's_making": "The film is modelled by 8 cubic, periodic and stoichiometric cells of 174 atoms, with no surface and no hydrogen of their own. A learned potential cooled each from a melt, at 10 K/ps from 1,900 to 700 K, at no pressure. r²SCAN relaxed the cells to zero pressure, though a cube keeps a shear stress of about 1 GPa, and aged them: it put a vacancy (neutral, and +2) or a proton at each O, or a hydride beside each metal atom, relaxed, undid that and relaxed again, and kept any form that was over 0.04 eV lower with no O–O or metal–metal bond. A wider search can still find lower ones. A sputtered or ALD film isn't made so, and its structure may differ.", "known_errors": "At 34 sites r²SCAN's search was repeated with twice the effort and another seed. Of their 50 lowest barriers, 37 stayed within 0.05 eV. The rest moved by a median of 24%, and three several-fold, mostly as the defect began in another form. At the full cutoff and with opposite finite differences, 12 hops' r²SCAN prefactors moved by 0.08 of a decade (root mean square; 20%), but the harmonic approximation itself wasn't tested. Converged again in cells eight times as large, in r²SCAN at the lower cutoff, 61 barriers moved by 0.10 eV (root mean square; 12% of their mean), and most where the defect rearranges the film widely. Nine more had saddles whose filled level lay over r²SCAN's conduction edge or within 0.3 eV of it, and at least four of those ionised. Even with their electrons kept at the defect, the nine fell by 25% on average (17% in HSE06 at those structures), and two by over 75%. At the same structures, 31 r²SCAN barriers differed in VASP by 0.05 eV (root mean square; 6%). Against the RPA at the same structures, 36 barriers of defects with H were on average 12% lower in r²SCAN, and 7 to 8% in HSE06 and DD-PBE0, while HISS's scattered by 12%. For 24 of bare vacancies, the root mean square difference was 5% in HSE06 and DD-PBE0, 10% in r²SCAN and 14% in HISS. ", "lab_check": "We found no measurement of single hops in a film, or of H⁻'s, so only H⁺'s long-range diffusion was tested. For H⁺ in crystalline In₂O₃, HSE06's diffusivity at 450 °C was 6 times the measured one, within our bar of 30 times, but its activation energy was 44% (0.21 eV) too high, which misses our bar of 25%. In amorphous InGaZnO₄, HSE06's diffusivity (a geometric mean of eight cells) was off from four measured ones by a factor of 12 (from the logarithms' root mean square), within the bar of 30, being about 12 times too low at 100 °C and 19 times too high at 400. Its activation energy was 54% (0.44 eV) over the slope through those four, which misses the bar of 25%, and the other methods' were 46 to 68% over. The search was widened after the first comparison, in which HSE06 had a factor of 14 and 61%. The four are from one study, by way of a later paper's figure, of films rich in H whose ratio we took to be 1:1:1, and don't lie on one line: deuterium's slope up to 200 °C is 0.89 eV, and H's from 300 °C is 1.29. In crystalline ZnO, where we set no bar as measured slopes disagree, HSE06's diffusivity at 300 °C was about 85 times two measured ones, which traps may lower. Models of films' anneals and transistors' drift that were built on like calculations have missed their tests against measurements.", "cell": {"atoms": "In24 Ga36 Zn12 O102", "side_Å": 13.04, "film's_density_g/cm³": 5.81}, "site": "cell 4, site 163, an O that was chosen at random, apart from its cell's others", "charges": [{"charge": "+1", "start": {"hydrogen_is": "a hydroxyl", "hydrogen": [{"nearest_O_Å": 1.011, "next_O_Å": 1.53, "between_those_O_Å": 2.52, "nearest_O's_metals": "Ga at 1.88 Å (4 O), Ga at 1.95 Å (5 O)", "Bader_charge_e": 0.63}]}, "search": "20 relaxations at neighbouring places, 40 NEBs and 36 saddles", "hops": [{"hop": "the proton moves to another O", "saddles_on_the_way": 3, "at_the_highest": "H turns on its O", "H_moves_Å": [4.97], "film's_change": {"furthest_move": "O by 1.11 Å", "move_over_0.5_Å": "5 O and 2 Ga", "bonds_broken": "2 In–O, 1 Ga–O and 1 Zn–O", "bonds_made": "3 Ga–O"}, "saddle": {"its_unstable_mode_moves_most": "H", "hydrogen": [{"nearest_O_Å": 0.967, "next_O_Å": 2.27, "between_those_O_Å": 2.71, "nearest_O's_metals": "Ga at 1.91 Å (4 O), Ga at 1.92 Å (4 O)", "Bader_charge_e": 0.57}], "atoms_within_3.5_Å_of_the_moving_H_xyz": "H 0.00 0.00 0.00; O 0.65 -0.07 -0.71; O -0.53 -2.11 0.63; Ga -0.25 -1.38 -1.79; Ga 2.34 0.01 0.17; O -1.30 1.96 -0.79; O 1.67 -0.28 1.93; Ga 0.57 -1.85 2.04; O -2.02 -0.95 -1.74; In -2.81 0.56 -0.26; In 0.59 2.89 -0.57; Zn 0.86 1.62 2.50; O 2.57 1.80 0.03; O -2.42 1.02 1.89", "imaginary_wavenumber_cm⁻¹": 119}, "end": {"hydrogen_is": "a hydroxyl", "hydrogen": [{"nearest_O_Å": 1.005, "next_O_Å": 1.59, "between_those_O_Å": 2.59, "nearest_O's_metals": "Ga at 1.86 Å (4 O), Ga at 1.89 Å (5 O)", "Bader_charge_e": 0.63}]}, "end_over_the_start_eV": {"r²SCAN": 0.32, "HSE06": 0.35, "DD-PBE0": 0.38, "HISS": 0.48, "HSE06, relaxed": 0.39}, "barrier_eV": {"r²SCAN": 0.56, "HSE06": 0.61, "DD-PBE0": 0.63, "HISS": 0.75, "HSE06, relaxed": 0.66}, "barrier's_range_across_methods": {"eV": 0.19, "percent_of_their_mean": 29}, "zero-point_change_eV": -0.03, "rates": {"100 °C": {"prefactor_THz": 4.6, "log10_of_the_rate_per_second": {"r²SCAN": 5.1, "HSE06": 4.4, "DD-PBE0": 4.1, "HISS": 2.6, "HSE06, relaxed": 3.8}, "range_in_decades": 2.5, "H's_rate_over_D's": 0.9}, "250 °C": {"prefactor_THz": 4.5, "log10_of_the_rate_per_second": {"r²SCAN": 7.3, "HSE06": 6.7, "DD-PBE0": 6.5, "HISS": 5.5, "HSE06, relaxed": 6.3}, "range_in_decades": 1.8, "H's_rate_over_D's": 1.0}, "400 °C": {"prefactor_THz": 4.8, "log10_of_the_rate_per_second": {"r²SCAN": 8.5, "HSE06": 8.1, "DD-PBE0": 7.9, "HISS": 7.1, "HSE06, relaxed": 7.8}, "range_in_decades": 1.4, "H's_rate_over_D's": 1.0}}}, {"hop": "the proton moves to another O", "saddles_on_the_way": 4, "at_the_highest": "H turns on its O", "H_moves_Å": [4.32], "film's_change": {"furthest_move": "O by 1.23 Å", "move_over_0.5_Å": "5 O and 2 Ga", "bonds_broken": "2 In–O and 1 Ga–O", "bonds_made": "1 In–O and 4 Ga–O"}, "saddle": {"its_unstable_mode_moves_most": "H", "hydrogen": [{"nearest_O_Å": 0.968, "next_O_Å": 1.9, "between_those_O_Å": 2.77, "nearest_O's_metals": "Ga at 1.89 Å (4 O), Ga at 1.94 Å (4 O)", "Bader_charge_e": 0.6}], "atoms_within_3.5_Å_of_the_moving_H_xyz": "H 0.00 0.00 0.00; O 0.24 0.46 -0.82; O -0.26 -1.66 0.89; O -0.52 1.18 1.68; Ga -1.46 -0.38 1.58; Ga 1.72 -0.60 -1.31; Ga -0.19 2.35 -0.71; O 2.44 -1.04 0.34; Zn 1.25 -1.43 2.11; O -2.93 -0.32 0.49; Ga -0.14 -3.19 -0.29; O -2.01 2.50 -0.60; O 1.25 -1.75 -2.65; O 2.77 0.77 -1.89; Zn -0.79 -1.52 -3.00", "imaginary_wavenumber_cm⁻¹": 228}, "end": {"hydrogen_is": "a hydroxyl", "hydrogen": [{"nearest_O_Å": 1.014, "next_O_Å": 1.61, "between_those_O_Å": 2.62, "nearest_O's_metals": "Ga at 1.92 Å (4 O), Ga at 2.11 Å (5 O), Ga at 2.25 Å (5 O)", "Bader_charge_e": 0.63}]}, "end_over_the_start_eV": {"r²SCAN": 0.16, "HSE06": 0.24, "DD-PBE0": 0.28, "HISS": 0.44, "HSE06, relaxed": 0.28}, "barrier_eV": {"r²SCAN": 0.82, "HSE06": 0.86, "DD-PBE0": 0.86, "HISS": 0.9, "HSE06, relaxed": 0.91}, "barrier's_range_across_methods": {"eV": 0.09, "percent_of_their_mean": 10}, "zero-point_change_eV": 0.0, "rates": {"100 °C": {"prefactor_THz": 0.89, "log10_of_the_rate_per_second": {"r²SCAN": 0.8, "HSE06": 0.3, "DD-PBE0": 0.3, "HISS": -0.3, "HSE06, relaxed": -0.3}, "range_in_decades": 1.2, "H's_rate_over_D's": 1.1}, "250 °C": {"prefactor_THz": 1.0, "log10_of_the_rate_per_second": {"r²SCAN": 4.1, "HSE06": 3.7, "DD-PBE0": 3.7, "HISS": 3.3, "HSE06, relaxed": 3.3}, "range_in_decades": 0.8, "H's_rate_over_D's": 1.1}, "400 °C": {"prefactor_THz": 1.2, "log10_of_the_rate_per_second": {"r²SCAN": 5.9, "HSE06": 5.6, "DD-PBE0": 5.6, "HISS": 5.3, "HSE06, relaxed": 5.3}, "range_in_decades": 0.6, "H's_rate_over_D's": 1.1}}}, {"hop": "the proton moves to another O", "saddles_on_the_way": 1, "H_moves_Å": [1.77], "film's_change": {"furthest_move": "O by 1.23 Å", "move_over_0.5_Å": "2 O and 1 Ga", "bonds_broken": "2 Ga–O", "bonds_made": "1 In–O and 1 Ga–O"}, "saddle": {"its_unstable_mode_moves_most": "H", "hydrogen": [{"nearest_O_Å": 0.971, "next_O_Å": 2.17, "between_those_O_Å": 2.73, "nearest_O's_metals": "Ga at 1.88 Å (4 O), Ga at 1.97 Å (5 O)", "Bader_charge_e": 0.6}], "atoms_within_3.5_Å_of_the_moving_H_xyz": "H 0.00 0.00 0.00; O -0.93 -0.14 0.26; O 1.37 -1.58 0.59; O 0.49 1.71 -1.34; Ga -1.12 -1.97 0.60; Ga -1.29 1.24 1.62; Zn 2.26 -0.73 -1.08; Ga 0.13 0.52 -2.66; Ga 1.66 2.29 -0.10; O 2.73 0.79 0.14; O 0.95 -1.13 -2.48; O 0.58 2.59 1.40; O -0.18 0.63 2.99; O -1.87 2.67 0.61; O -0.35 -3.36 -0.23; O -1.69 0.44 -2.97; Ga -2.80 -0.75 -1.88; In 2.82 -0.84 1.82", "imaginary_wavenumber_cm⁻¹": 242}, "end": {"hydrogen_is": "a hydroxyl", "hydrogen": [{"nearest_O_Å": 1.025, "next_O_Å": 1.55, "between_those_O_Å": 2.54, "nearest_O's_metals": "Ga at 1.89 Å (4 O), Ga at 1.96 Å (5 O)", "Bader_charge_e": 0.63}]}, "end_over_the_start_eV": {"r²SCAN": 0.77, "HSE06": 0.86, "DD-PBE0": 0.89, "HISS": 1.0, "HSE06, relaxed": 0.92}, "barrier_eV": {"r²SCAN": 0.92, "HSE06": 1.05, "DD-PBE0": 1.07, "HISS": 1.19, "HSE06, relaxed": 1.09}, "barrier's_range_across_methods": {"eV": 0.27, "percent_of_their_mean": 25}, "zero-point_change_eV": -0.05, "rates": {"100 °C": {"prefactor_THz": 24.0, "log10_of_the_rate_per_second": {"r²SCAN": 0.9, "HSE06": -0.7, "DD-PBE0": -1.1, "HISS": -2.7, "HSE06, relaxed": -1.4}, "range_in_decades": 3.6, "H's_rate_over_D's": 1.1}, "250 °C": {"prefactor_THz": 22.0, "log10_of_the_rate_per_second": {"r²SCAN": 4.4, "HSE06": 3.3, "DD-PBE0": 3.0, "HISS": 1.9, "HSE06, relaxed": 2.8}, "range_in_decades": 2.6, "H's_rate_over_D's": 1.0}, "400 °C": {"prefactor_THz": 22.0, "log10_of_the_rate_per_second": {"r²SCAN": 6.4, "HSE06": 5.5, "DD-PBE0": 5.3, "HISS": 4.4, "HSE06, relaxed": 5.2}, "range_in_decades": 2.0, "H's_rate_over_D's": 1.0}}}]}, {"charge": "−1", "start": {"hydrogen_is": "H on metal", "hydrogen": [{"nearest_O_Å": 2.535, "its_metals": "In at 1.80 Å (5 O), Zn at 1.85 Å (4 O)", "Bader_charge_e": -0.45}]}, "search": "42 relaxations at neighbouring places, 17 NEBs and 21 saddles", "ionising": "It can give electrons to the conduction band, as it becomes a hydroxyl. In r²SCAN the lowest such way found has its top 2.05 eV over the start. That is only an upper bound, and has no rate, since the band lies well over its true edge at this k-point.", "hops": [{"hop": "H moves among the metals", "saddles_on_the_way": 1, "H_moves_Å": [2.25], "film's_change": {"furthest_move": "O by 2.20 Å", "move_over_0.5_Å": "7 O, 2 In and 3 Ga", "bonds_broken": "5 In–O, 3 Ga–O and 1 Zn–O", "bonds_made": "6 In–O, 4 Ga–O and 1 Zn–O"}, "saddle": {"its_unstable_mode_moves_most": "In", "hydrogen": [{"nearest_O_Å": 2.384, "its_metals": "Zn at 1.60 Å (3 O), In at 2.00 Å (4 O)", "Bader_charge_e": -0.46}], "moving_O's_metals": "Ga at 1.84 Å (4 O), In at 2.18 Å (6 O), In at 2.42 Å (5 O)", "atoms_within_3.5_Å_of_the_moving_O_xyz": "O 0.00 0.00 0.00; Ga 0.08 1.19 -1.40; In 1.13 0.56 1.77; H -1.47 1.64 0.92; In 1.10 -2.16 0.00; In -2.26 -0.14 1.41; O -0.64 0.03 2.74; O 1.46 -1.50 1.92; O 1.88 1.37 -1.65; O 1.48 -1.53 -1.98; O -1.13 0.72 -2.71; O -2.50 -2.05 0.64; Zn -1.72 2.96 0.07; O 2.83 1.64 1.11; O -0.41 -3.38 -0.66; O -0.40 3.13 -1.46; Ga 2.80 -0.22 -2.04", "imaginary_wavenumber_cm⁻¹": 64}, "end": {"hydrogen_is": "H on metal", "hydrogen": [{"nearest_O_Å": 2.245, "its_metals": "Zn at 1.66 Å (4 O), Ga at 1.70 Å (4 O)", "Bader_charge_e": -0.47}]}, "end_over_the_start_eV": {"r²SCAN": 0.43, "HSE06": 0.5, "DD-PBE0": 0.53, "HISS": 0.68, "HSE06, relaxed": 0.51}, "barrier_eV": {"r²SCAN": 1.14, "HSE06": 1.25, "DD-PBE0": 1.29, "HISS": 1.47, "HSE06, relaxed": 1.24}, "barrier's_range_across_methods": {"eV": 0.33, "percent_of_their_mean": 26}, "zero-point_change_eV": -0.09, "rates": {"100 °C": {"prefactor_THz": 230.0, "log10_of_the_rate_per_second": {"r²SCAN": -1.1, "HSE06": -2.5, "DD-PBE0": -3.1, "HISS": -5.5, "HSE06, relaxed": -2.4}, "range_in_decades": 4.4, "H's_rate_over_D's": 1.0}, "250 °C": {"prefactor_THz": 160.0, "log10_of_the_rate_per_second": {"r²SCAN": 3.2, "HSE06": 2.2, "DD-PBE0": 1.8, "HISS": 0.0, "HSE06, relaxed": 2.2}, "range_in_decades": 3.2, "H's_rate_over_D's": 1.0}, "400 °C": {"prefactor_THz": 140.0, "log10_of_the_rate_per_second": {"r²SCAN": 5.6, "HSE06": 4.8, "DD-PBE0": 4.5, "HISS": 3.1, "HSE06, relaxed": 4.8}, "range_in_decades": 2.5, "H's_rate_over_D's": 1.0}}}, {"hop": "from H on metal to a hydroxyl", "saddles_on_the_way": 1, "H_moves_Å": [1.55], "film's_change": {"furthest_move": "O by 1.58 Å", "move_over_0.5_Å": "4 O, 2 In and 1 Ga", "bonds_broken": "3 In–O, 2 Ga–O and 1 Zn–O", "bonds_made": "4 In–O and 3 Ga–O"}, "saddle": {"its_unstable_mode_moves_most": "H", "hydrogen": [{"nearest_O_Å": 1.41, "next_O_Å": 2.57, "between_those_O_Å": 2.84, "nearest_O's_metals": "Ga at 1.84 Å (4 O), In at 1.99 Å (5 O)", "its_metals": "Zn at 1.68 Å (3 O), In at 2.15 Å (5 O), In at 2.36 Å (5 O)", "Bader_charge_e": -0.08}], "atoms_within_3.5_Å_of_the_moving_H_xyz": "H 0.00 0.00 0.00; O -0.63 0.42 1.19; Zn 0.61 0.84 -1.31; In 0.19 -2.04 -0.63; In 1.18 0.35 2.01; Ga -2.30 -0.17 0.70; O -1.92 -1.70 -0.20; O 1.43 -1.91 1.27; O 0.93 2.56 -0.44; O -0.68 0.70 -2.85; O 2.26 -1.85 -1.40; O 2.98 0.72 1.06; O -2.97 1.36 -0.04", "imaginary_wavenumber_cm⁻¹": 1094}, "end": {"hydrogen_is": "a hydroxyl", "hydrogen": [{"nearest_O_Å": 0.971, "next_O_Å": 1.98, "between_those_O_Å": 2.73, "nearest_O's_metals": "Ga at 1.94 Å (4 O), In at 2.05 Å (5 O)", "Bader_charge_e": 0.6}], "trapped_electrons": {"of_the_highest_filled_level": "Zn with 3 O has 22% (and gains 0.61 e), In with 5 O has 12% (and gains 0.35 e), Ga with 4 O has 5% (and gains 0.15 e)", "closest_of_those_metals": "Zn–Ga at 2.61 Å, against 2.78 in the perfect film"}}, "end_over_the_start_eV": {"r²SCAN": 0.89, "HSE06": 0.94, "DD-PBE0": 1.03, "HISS": 1.39, "HSE06, relaxed": 0.94}, "barrier_eV": {"r²SCAN": 1.93, "HSE06": 2.08, "DD-PBE0": 2.18, "HISS": 2.52, "HSE06, relaxed": 2.06}, "barrier's_range_across_methods": {"eV": 0.58, "percent_of_their_mean": 27}, "zero-point_change_eV": -0.14, "rates": {"100 °C": {"prefactor_THz": 3000.0, "log10_of_the_rate_per_second": {"r²SCAN": -10.6, "HSE06": -12.6, "DD-PBE0": -14.0, "HISS": -18.5, "HSE06, relaxed": -12.4}, "range_in_decades": 7.9, "H's_rate_over_D's": 2.8}, "250 °C": {"prefactor_THz": 910.0, "log10_of_the_rate_per_second": {"r²SCAN": -3.7, "HSE06": -5.1, "DD-PBE0": -6.0, "HISS": -9.3, "HSE06, relaxed": -4.9}, "range_in_decades": 5.6, "H's_rate_over_D's": 1.9}, "400 °C": {"prefactor_THz": 570.0, "log10_of_the_rate_per_second": {"r²SCAN": 0.3, "HSE06": -0.8, "DD-PBE0": -1.6, "HISS": -4.1, "HSE06, relaxed": -0.7}, "range_in_decades": 4.4, "H's_rate_over_D's": 1.7}}, "notes": ["At the end, in r²SCAN, the highest filled level lies over the conduction edge or within 0.3 eV of it, so in a larger cell the band may take its electrons."]}]}], "note_on_the_runs": "A run of rough relaxations has up to four, with the time of all and the steps of the longest.", "run_times": ["rough r²SCAN relaxations of a search, in our DFT code, 17 runs (175 atoms): 236 to 2,399 s each on 4 vCPUs (AMD EPYC, Intel Xeon).", "rough r²SCAN bands, with their saddles and descents, in our DFT code, 49 runs (175 atoms): 80 to 3,567 s each on 8 vCPUs (AMD EPYC, Intel Xeon).", "rough r²SCAN bands, with their saddles and descents, in our DFT code, 8 runs (175 atoms): 723 to 3,087 s each on 4 vCPUs (AMD EPYC, Intel Xeon).", "r²SCAN saddle search and single point, in our DFT code, 6 runs (175 atoms): 241 to 360 s each on 8 vCPUs (AMD EPYC).", "single points in HSE06, DD-PBE0, HISS, with the search for lower states, in our DFT code, 10 runs (175 atoms): 44 to 63 s each on one H100.", "HSE06 saddle search and single point, in our DFT code, 5 runs (175 atoms): 33 to 42 s each on one H100.", "r²SCAN relaxation and single point, in our DFT code, 5 runs (175 atoms): 172 to 269 s each on 8 vCPUs (AMD EPYC).", "HSE06 relaxation and single point, in our DFT code, 5 runs (175 atoms): 23 to 28 s each on one H100.", "the whole cell's rough r²SCAN force constants, by finite differences, in our DFT code, 8 runs (175 atoms): 200 to 260 s each on one H100.", "single points in r²SCAN, HSE06, DD-PBE0, HISS, with the search for lower states, in our DFT code, 2 runs (175 atoms): 54 to 78 s each on one H100."]}